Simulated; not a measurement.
{"step": "SiHOC(CH3)(CHC(CH3)(O))* → SiOC(CH3)(CHC(CH3)(O))* + H*", "face": "CsCl-type RuSi(110)", "about": "Part of a network of reactions for the thermal atomic layer deposition of RuSi on itself. The slab was cut from the crystal at rev-vdW-DF2's lattice (a = 2.931 Å), and is 6.3 Å thick, with its lowest 50% of atoms held and Ru and Si outermost. In rev-vdW-DF2 it had the lowest surface energy of 8 endings of 5 low-index faces that aren't polar, each in its smallest cell, at chemical potentials midway between those of the film's equilibria with its two neighbouring solids. In rev-vdW-DF2's tests of this slab with Cl, CO and an adatom, a finer k-mesh than the energies' moved an energy of adsorption by up to 0.03 eV (1.5%), a wider cell (where the site was the same) by 0.02 eV (1.1%), and more held layers by 0.04 eV (2.2%), where the percentages are of those energies' mean size. The film is taken to be this form of the crystal, though it may grow in another, or be amorphous.", "method": "Plane-wave PAW DFT in our DFT code. rev-vdW-DF2 made the structures and vibrations, from starts that learned potentials proposed, and r²SCAN+rVV10, optB88-vdW and RPBE are single points on those structures. optB88-vdW is close kin to rev-vdW-DF2, so their agreement shows little, and RPBE has no dispersion, so it binds large fragments too weakly. A star marks what is adsorbed. Each fragment is alone in its cell on a clean face, where a film that grows is crowded and rough. Energies are electronic, with no zero-point energy unless they say so. The slab is Ru32Si32, with its lowest 32 atoms held, in a cell of 0.97 nm² by 25 Å, with a dipole correction. Its k-mesh is 2×2 shifted for structures and 3×3 for energies, which are extrapolated from a Gaussian smearing of 0.2 eV. Each energy had a search for lower electronic states. rev-vdW-DF2's also tested for a magnet, and the other methods have spin only where it found one. Wavenumbers are with the slab held still, so by the reduced mass the stretch of a bond to one of its atoms is too low, by up to about half where that atom is much the lighter. Reactants and products are each at their lowest found, and apart, from runs that aren't among those timed here. Atoms count as bonded within 1.22 times the sum of their covalent radii plus 0.1 Å, and hollows of different stacking aren't told apart.", "search": "The learned potential PET-MAD began 18 scans and 40 guesses with the bonds half made, and refined the lowest, which it also tried at 24 other places. Another learned potential climbed from 32 copies of the lowest tops. DFT tried 2 of the lowest paths, and a lower one may exist. Moves between sites and conformers are taken to be faster than the step. One calculator jumped between all these structures, which is the likely cause of any warning on its trajectory's energy.", "known_errors": ["Against 15 barriers of small molecules on Ru, Rh, Ir and NiAl, derived from measurements (three are those of functionals that match molecular beams, one of them RPBE), the mean absolute error was 0.41 eV (46% of the mean size) in rev-vdW-DF2, 0.50 (55%) in r²SCAN+rVV10, 0.35 (39%) in optB88-vdW and 0.16 (18%) in RPBE. On average rev-vdW-DF2 put the 7 from the gas 0.56 eV (77%) too low, the 5 splittings on the surface 0.29 eV (31%) too low and the 3 recombinations 0.28 eV (22%) too high. In rev-vdW-DF2, 29 differences between them of over 0.2 eV (0.87 on average) were 58% off, and 86% had the right sign. So rev-vdW-DF2 missed our pass mark (0.2 eV and 25%, with differences under 50% off and 85% right in sign). RPBE met it. Trends between faces are barely tested. No measured case had a halogen, a precursor or a large ligand, or was on Mo or a silicide.", "A random 162 steps were searched again on PET-MAD alone, about three times as hard and from another seed. In rev-vdW-DF2 its top was over 0.1 eV lower (about 14% of a typical barrier) in 24, and that much higher in 11. Only 10 of the lower ones were converged saddles that lead to the products, and those were at most 0.5 eV lower.", "As a test of the program alone, VASP made r²SCAN+rVV10 single points on the same structures for 1099 steps of smaller fragments without spin. Its barriers differed from our DFT code's by a mean 0.004 eV (0.6% of their mean size), and by at most 0.03."], "outcome": "The top is a saddle that was converged on DFT's forces, with a negative curvature along its mode. DFT relaxations from its two sides gave the structures before and after it. Those could stop at 0.05 eV/Å, so either may be a shelf and no true minimum.", "top_above_the_reactants_eV": {"rev-vdW-DF2": 0.85, "r²SCAN+rVV10": 0.87, "optB88-vdW": 0.97, "RPBE": 0.79, "range": "0.18 eV, 21% of their mean size (0.12 eV without RPBE)"}, "reaction_energy_eV": {"rev-vdW-DF2": 0.38, "r²SCAN+rVV10": 0.25, "optB88-vdW": 0.4, "RPBE": -0.19, "range": "0.59 eV, 193% of their mean size (0.15 eV without RPBE)", "signs": "differ, but only by RPBE's"}, "rates": {"about": "By transition-state theory, at kT/h over the highest in free energy of the top and the two sides, with no tunnelling, diffusion or count of equivalent paths. Where two fragments meet, a constant is per site, and is to be multiplied by both coverages. The adsorbate's atoms vibrate harmonically on a rigid slab, with imaginary modes and those under 50 cm⁻¹ raised to that, which understates the entropy of what is loosely bound.", "°C": [200, 300, 400], "forward": {"rev-vdW-DF2_zero_point_change_to_the_top_eV": -0.1, "rev-vdW-DF2_prefactor_over_the_top_at_300_°C_per_s": "1.2e+14", "log10_rate_constant_per_s": {"rev-vdW-DF2": [6.0, 7.5, 8.5], "r²SCAN+rVV10": [5.8, 7.3, 8.4], "optB88-vdW": [4.7, 6.4, 7.6], "RPBE": [6.6, 8.0, 9.0], "range": [1.9, 1.6, 1.4], "range_without_RPBE": [1.3, 1.1, 0.9]}}, "backward": {"rev-vdW-DF2_zero_point_change_to_the_top_eV": -0.06, "rev-vdW-DF2_prefactor_over_the_top_at_300_°C_per_s": "9.0e+11", "log10_rate_constant_per_s": {"rev-vdW-DF2": [7.5, 8.3, 8.9], "r²SCAN+rVV10": [6.0, 7.1, 7.8], "optB88-vdW": [6.5, 7.5, 8.1], "RPBE": [2.1, 3.9, 5.1], "range": [5.4, 4.4, 3.8], "range_without_RPBE": [1.5, 1.2, 1.1]}}}, "in_rev-vdW-DF2": {"apart": {"SiHOC(CH3)(CHC(CH3)(O))*": "C to 1 Ru (×2); O to 1 Si; Si to 2 Ru and 1 Si", "SiOC(CH3)(CHC(CH3)(O))*": "O to 1 Ru; Si to 2 Ru and 1 Si", "H*": "H to 1 Ru"}, "along_the_path": {"before": {"eV_against_the_top_on_the_structures_mesh": -0.27, "parting_Si15–H16_Å": 1.64, "bonded": "O to 1 Ru; C to 1 Ru (×2); Si to 2 Ru and 1 Si; H to 1 Ru"}, "top": {"eV_against_the_top_on_the_structures_mesh": 0.0, "parting_Si15–H16_Å": 2.84, "bonded": "O to 1 Ru; C to 1 Ru (×2); Si to 2 Ru and 1 Si; H to 1 Ru"}, "after": {"eV_against_the_top_on_the_structures_mesh": -0.42, "parting_Si15–H16_Å": 4.62, "bonded": "O to 1 Ru; C to 1 Ru (×2); Si to 2 Ru and 1 Si; H to 1 Ru"}}, "at_the_top": {"bonds_to_the_slab_Å": {"O6–Ru(s)": [2.18], "C7–Ru(s)": [2.22], "C9–Ru(s)": [2.38], "Si15–Ru(s)": [2.34, 2.46], "Si15–Si(s)": [2.57], "H16–Ru(s)": [1.7]}, "own_bonds_Å": {"C1–C5": 1.5, "C5–O6": 1.25, "C5–C7": 1.47, "C7–C9": 1.45, "C9–C10": 1.51, "C9–O14": 1.4, "O14–Si15": 1.73}, "bader_charge_e": -0.22, "bader_charges_e": {"C1": 0.0, "C5": 0.88, "O6": -1.1, "C7": -0.13, "C9": 0.43, "C10": 0.03, "O14": -1.33, "Si15": 1.01}, "work_function_eV": {"clean": 5.14, "with_it": 3.92}, "d_band_centre_of_the_bonded_atoms_when_clean_eV": -1.33, "largest_move_of_a_slab_atom_Å": 0.27, "wavenumbers_cm-1": "330i 27 90 103 108 128 166 196 206 222 242 262 275 300 314 352 399 433 507 588 618 640 803 871 917 953 989 993 1012 1093 1173 1229 1326 1347 1351 1403 1408 1414 1435 1547 1568 2908 2931 2975 2992 3019 3023 3057", "structure_Å": "C1 0.00 0.00 4.02; H2 0.08 -0.76 4.81; H3 0.56 0.90 4.30; H4 -1.07 0.25 3.92; C5 0.49 -0.53 2.70; O6 1.35 0.12 2.08; C7 -0.07 -1.82 2.26; H8 -1.05 -2.04 2.70; C9 0.83 -2.95 2.27; C10 0.36 -4.21 2.97; H11 -0.71 -4.41 2.77; H12 0.94 -5.09 2.66; H13 0.51 -4.07 4.05; O14 2.18 -2.70 2.49; Si15 3.55 -3.48 1.81; H16 5.08 -1.15 1.24; Ru(s) 1.62 0.00 -0.08; Ru(s) -0.01 -2.41 0.11; Si(s) 2.43 -2.34 -0.20; Ru(s) 4.96 -2.41 0.09; Ru(s) 3.29 -4.83 -0.09"}}, "run_times": ["a search for a fragment's poses with the learned potential PET-MAD (80 atoms): 584 s on 16 vCPUs (Intel Xeon).", "a search for a step's saddles with the learned potential PET-MAD (80 atoms): 1,148 s on 16 vCPUs (AMD EPYC).", "rev-vdW-DF2 search for a saddle and its ends in our DFT code, with the learned potential PET-MAD choosing the steps, 2 runs (80 atoms): 356 to 362 s each on 16 vCPUs (AMD EPYC).", "rev-vdW-DF2 relaxation of a slab in our DFT code (64 atoms): 22 s on 16 vCPUs (AMD EPYC).", "rev-vdW-DF2 single point on a slab in our DFT code, with a search for lower electronic states, 3 runs (64 to 80 atoms): 13 to 445 s each on 16 vCPUs (AMD EPYC, Intel Xeon).", "r²SCAN+rVV10 single point on a slab in our DFT code, with a search for lower electronic states, 2 runs (64 to 80 atoms): 79 to 111 s each on 16 vCPUs (AMD EPYC).", "optB88-vdW single point on a slab in our DFT code, with a search for lower electronic states, 2 runs (64 to 80 atoms): 22 to 51 s each on 16 vCPUs (AMD EPYC, Intel Xeon).", "RPBE single point on a slab in our DFT code, with a search for lower electronic states, 2 runs (64 to 80 atoms): 19 to 25 s each on 16 vCPUs (AMD EPYC).", "searches for saddles and their ends with a learned potential, and not DFT (80 atoms): 10 s on one shared H100.", "rev-vdW-DF2 force constants of an adsorbate by finite differences in our DFT code, 3 runs (80 atoms): 418 to 1,003 s each on 16 vCPUs (AMD EPYC, Intel Xeon)."]}